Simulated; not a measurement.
{"formula": "SrAl2O(BO3)2", "space_group": "R32", "property": "infrared spectrum", "method": {"name": "r²SCAN, from the harmonic vibrations at Γ and the Born charges", "program": "dft", "known_error": "In our tests of r²SCAN on 200 measured infrared and Raman lines of 41 crystals, half of the frequencies were within 1.6% and nine in ten within 7%, soft ones worst, but no intensity was compared with a measurement."}, "notes": ["By symmetry, the optical modes are 5A1, seen in Raman spectra alone; 6A2, seen in infrared spectra alone; and 11E, seen in both Raman and infrared spectra.", "Only a few kinds of bond are examined in naming a mode's motion, so it may also stretch others.", "The lines are at their harmonic, transverse frequencies. Stability away from Γ wasn't calculated. Intensities are areas, averaged over directions and for a mole of the formula as it's written. A relative one has the largest as 100, and is null where symmetry forbids the line. Brackets give the direction of the field that is absorbed. Only the main shares of the kinetic energy are given.", "The remaining notes are on the crystal's structure and ground state.", "The gap in r²SCAN is typically 20 to 30% too narrow, by our tests."], "caution": "Some of these results are doubtful; see the notes after them.", "values": {"infrared_active_lines": 17, "strongest_line_cm-1": 1278, "its_intensity_km_per_mol": 4730, "total_intensity_km_per_mol": 9001, "highest_polar_longitudinal_frequency_cm-1": 1408, "lines": [{"frequency_cm-1": 27, "symmetry": "E (⊥ c)", "relative_intensity": 0, "raman_active": true, "kinetic_energy": "O 80%"}, {"frequency_cm-1": 128, "symmetry": "E (⊥ c)", "relative_intensity": 0, "raman_active": true, "kinetic_energy": "O 83%"}, {"frequency_cm-1": 145, "symmetry": "E (⊥ c)", "relative_intensity": 4, "raman_active": true, "kinetic_energy": "Sr 58%, O 28%"}, {"frequency_cm-1": 172, "symmetry": "A2 (∥ c)", "relative_intensity": 2, "raman_active": false, "kinetic_energy": "Sr 49%, O 46%"}, {"frequency_cm-1": 218, "symmetry": "A1", "relative_intensity": null, "raman_active": true, "kinetic_energy": "O 87%", "motion": "shifts BO₃ groups"}, {"frequency_cm-1": 265, "symmetry": "E (⊥ c)", "relative_intensity": 1, "raman_active": true, "kinetic_energy": "O 80%, Al 15%", "motion": "turns BO₃ groups"}, {"frequency_cm-1": 271, "symmetry": "A2 (∥ c)", "relative_intensity": 0, "raman_active": false, "kinetic_energy": "O 59%, Al 23%, Sr 18%"}, {"frequency_cm-1": 298, "symmetry": "E (⊥ c)", "relative_intensity": 3, "raman_active": true, "kinetic_energy": "O 87%"}, {"frequency_cm-1": 365, "symmetry": "A1", "relative_intensity": null, "raman_active": true, "kinetic_energy": "O 81%", "motion": "turns BO₃ groups"}, {"frequency_cm-1": 448, "symmetry": "A2 (∥ c)", "relative_intensity": 6, "raman_active": false, "kinetic_energy": "O 54%, Al 33%"}, {"frequency_cm-1": 503, "symmetry": "E (⊥ c)", "relative_intensity": 29, "raman_active": true, "kinetic_energy": "O 52%, Al 44%"}, {"frequency_cm-1": 506, "symmetry": "E (⊥ c)", "relative_intensity": 0, "raman_active": true, "kinetic_energy": "O 55%, Al 42%"}, {"frequency_cm-1": 652, "symmetry": "A1", "relative_intensity": null, "raman_active": true, "kinetic_energy": "Al 67%, B 29%"}, {"frequency_cm-1": 731, "symmetry": "E (⊥ c)", "relative_intensity": 2, "raman_active": true, "kinetic_energy": "O 69%, Al 19%", "motion": "bends BO₃ groups"}, {"frequency_cm-1": 734, "symmetry": "A2 (∥ c)", "relative_intensity": 8, "raman_active": false, "kinetic_energy": "B 75%, O 24%", "motion": "bends BO₃ groups"}, {"frequency_cm-1": 735, "symmetry": "E (⊥ c)", "relative_intensity": 8, "raman_active": true, "kinetic_energy": "O 70%, Al 20%", "motion": "bends BO₃ groups"}, {"frequency_cm-1": 782, "symmetry": "A1", "relative_intensity": null, "raman_active": true, "kinetic_energy": "B 47%, O 33%, Al 20%", "motion": "bends BO₃ groups"}, {"frequency_cm-1": 1041, "symmetry": "A2 (∥ c)", "relative_intensity": 0, "raman_active": false, "kinetic_energy": "O 100%", "motion": "stretches B–O symmetrically"}, {"frequency_cm-1": 1049, "symmetry": "A1", "relative_intensity": null, "raman_active": true, "kinetic_energy": "O 96%", "motion": "stretches B–O symmetrically"}, {"frequency_cm-1": 1105, "symmetry": "A2 (∥ c)", "relative_intensity": 18, "raman_active": false, "kinetic_energy": "O 77%, Al 23%", "motion": "stretches Al–O"}, {"frequency_cm-1": 1278, "symmetry": "E (⊥ c)", "relative_intensity": 100, "raman_active": true, "kinetic_energy": "B 72%, O 28%", "motion": "stretches B–O antisymmetrically"}, {"frequency_cm-1": 1289, "symmetry": "E (⊥ c)", "relative_intensity": 8, "raman_active": true, "kinetic_energy": "B 73%, O 27%", "motion": "stretches B–O antisymmetrically"}]}, "structure": {"cell": {"a": 4.903, "c": 24.115}, "sites": [["Sr", "3a", 0, 0, 0], ["Al", "6c", 0, 0, 0.4304], ["B", "6c", 0, 0, 0.2651], ["O", "3b", 0, 0, 0.5], ["O", "18f", 0.0293, 0.4211, 0.9342]], "relaxed_in": "r²SCAN", "starting_structure": "a calculated one from the Open Quantum Materials Database"}, "ground_state": {"method": "r²SCAN", "program": "dft", "energy_above_hull_meV_per_atom": 23, "magnetic_order": "none"}, "notes_on_the_results": {"notes": ["The Born charges, as means over directions and each element's atoms, are 2.35 for Sr, 2.70 for Al, 2.07 for B and −1.70 for O. A line's dipole needn't follow from the mean Born charges, since their principal values run from 0.59 to 2.82 for B and from −2.70 to −0.97 for O.", "The lowest vibration at Γ, at 27 cm⁻¹, is too near zero to tell whether the crystal would distort."]}, "run_times": {"this_property": ["r²SCAN DFPT Γ-point phonons, permittivity and Born charges with their ground state (12 atoms, 64 k-points, further k-points of its own for the field's response): 22 s on 16 vCPUs (Intel Xeon)."]}}